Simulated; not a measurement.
{"formula": "ZrTiO4", "space_group": "P1", "property": "infrared spectrum", "method": {"name": "r²SCAN, from the harmonic vibrations at Γ and the Born charges", "program": "dft", "known_error": "In our tests of r²SCAN on 200 measured infrared and Raman lines of 41 crystals, half of the frequencies were within 1.6% and nine in ten within 7%, soft ones worst, but no intensity was compared with a measurement."}, "notes": ["By symmetry, the optical modes are 69A, seen in both Raman and infrared spectra.", "Only a few kinds of bond are examined in naming a mode's motion, so it may also stretch others.", "The lines are at their harmonic, transverse frequencies. Stability away from Γ wasn't calculated. Intensities are areas, averaged over directions and for a mole of the formula as it's written. A relative one has the largest as 100. Only the main shares of the kinetic energy are given.", "The remaining notes are on the crystal's structure and ground state.", "In a wide-gap oxide of Ti, V, Nb, Ta, Mo or W, the gap in r²SCAN is typically 0 to 15% below the measured edge of absorption, by our tests."], "values": {"infrared_active_lines": 69, "strongest_line_cm-1": 384, "its_intensity_km_per_mol": 898, "total_intensity_km_per_mol": 9618, "highest_polar_longitudinal_frequency_cm-1": 829, "lines": [{"frequency_cm-1": 87, "symmetry": "A", "relative_intensity": 2, "raman_active": true, "kinetic_energy": "Zr 62%, O 32%"}, {"frequency_cm-1": 113, "symmetry": "A", "relative_intensity": 1, "raman_active": true, "kinetic_energy": "Zr 45%, Ti 30%, O 25%"}, {"frequency_cm-1": 124, "symmetry": "A", "relative_intensity": 1, "raman_active": true, "kinetic_energy": "O 35%, Zr 33%, Ti 32%"}, {"frequency_cm-1": 134, "symmetry": "A", "relative_intensity": 2, "raman_active": true, "kinetic_energy": "Zr 40%, Ti 30%, O 30%"}, {"frequency_cm-1": 137, "symmetry": "A", "relative_intensity": 0, "raman_active": true, "kinetic_energy": "O 52%, Zr 29%, Ti 19%"}, {"frequency_cm-1": 157, "symmetry": "A", "relative_intensity": 1, "raman_active": true, "kinetic_energy": "Zr 68%, O 18%"}, {"frequency_cm-1": 165, "symmetry": "A", "relative_intensity": 7, "raman_active": true, "kinetic_energy": "Zr 48%, Ti 37%"}, {"frequency_cm-1": 169, "symmetry": "A", "relative_intensity": 12, "raman_active": true, "kinetic_energy": "O 52%, Zr 44%"}, {"frequency_cm-1": 174, "symmetry": "A", "relative_intensity": 10, "raman_active": true, "kinetic_energy": "Zr 49%, Ti 26%, O 25%"}, {"frequency_cm-1": 186, "symmetry": "A", "relative_intensity": 8, "raman_active": true, "kinetic_energy": "Zr 40%, O 38%, Ti 22%"}, {"frequency_cm-1": 190, "symmetry": "A", "relative_intensity": 7, "raman_active": true, "kinetic_energy": "O 55%, Zr 33%"}, {"frequency_cm-1": 202, "symmetry": "A", "relative_intensity": 5, "raman_active": true, "kinetic_energy": "Ti 52%, O 31%, Zr 16%"}, {"frequency_cm-1": 205, "symmetry": "A", "relative_intensity": 2, "raman_active": true, "kinetic_energy": "O 44%, Zr 31%, Ti 25%"}, {"frequency_cm-1": 215, "symmetry": "A", "relative_intensity": 15, "raman_active": true, "kinetic_energy": "O 51%, Zr 26%, Ti 23%"}, {"frequency_cm-1": 219, "symmetry": "A", "relative_intensity": 48, "raman_active": true, "kinetic_energy": "O 74%, Zr 19%"}, {"frequency_cm-1": 226, "symmetry": "A", "relative_intensity": 11, "raman_active": true, "kinetic_energy": "Zr 34%, Ti 34%, O 32%"}, {"frequency_cm-1": 234, "symmetry": "A", "relative_intensity": 8, "raman_active": true, "kinetic_energy": "O 44%, Ti 32%, Zr 25%"}, {"frequency_cm-1": 238, "symmetry": "A", "relative_intensity": 2, "raman_active": true, "kinetic_energy": "O 51%, Zr 40%"}, {"frequency_cm-1": 248, "symmetry": "A", "relative_intensity": 12, "raman_active": true, "kinetic_energy": "O 54%, Zr 28%, Ti 18%"}, {"frequency_cm-1": 258, "symmetry": "A", "relative_intensity": 2, "raman_active": true, "kinetic_energy": "O 48%, Zr 37%, Ti 15%"}, {"frequency_cm-1": 267, "symmetry": "A", "relative_intensity": 18, "raman_active": true, "kinetic_energy": "O 47%, Ti 37%, Zr 16%"}, {"frequency_cm-1": 274, "symmetry": "A", "relative_intensity": 29, "raman_active": true, "kinetic_energy": "O 66%, Zr 24%"}, {"frequency_cm-1": 281, "symmetry": "A", "relative_intensity": 14, "raman_active": true, "kinetic_energy": "O 64%, Ti 24%"}, {"frequency_cm-1": 290, "symmetry": "A", "relative_intensity": 30, "raman_active": true, "kinetic_energy": "O 69%, Zr 18%"}, {"frequency_cm-1": 296, "symmetry": "A", "relative_intensity": 22, "raman_active": true, "kinetic_energy": "O 61%, Ti 25%"}, {"frequency_cm-1": 299, "symmetry": "A", "relative_intensity": 46, "raman_active": true, "kinetic_energy": "O 70%, Ti 19%"}, {"frequency_cm-1": 308, "symmetry": "A", "relative_intensity": 14, "raman_active": true, "kinetic_energy": "O 50%, Zr 26%, Ti 24%"}, {"frequency_cm-1": 313, "symmetry": "A", "relative_intensity": 31, "raman_active": true, "kinetic_energy": "O 45%, Ti 32%, Zr 23%"}, {"frequency_cm-1": 321, "symmetry": "A", "relative_intensity": 22, "raman_active": true, "kinetic_energy": "O 72%, Ti 18%"}, {"frequency_cm-1": 330, "symmetry": "A", "relative_intensity": 2, "raman_active": true, "kinetic_energy": "O 75%, Ti 19%"}, {"frequency_cm-1": 333, "symmetry": "A", "relative_intensity": 19, "raman_active": true, "kinetic_energy": "O 72%, Ti 23%"}, {"frequency_cm-1": 343, "symmetry": "A", "relative_intensity": 3, "raman_active": true, "kinetic_energy": "O 78%, Ti 17%"}, {"frequency_cm-1": 345, "symmetry": "A", "relative_intensity": 8, "raman_active": true, "kinetic_energy": "O 56%, Ti 34%"}, {"frequency_cm-1": 358, "symmetry": "A", "relative_intensity": 22, "raman_active": true, "kinetic_energy": "O 71%, Ti 17%"}, {"frequency_cm-1": 366, "symmetry": "A", "relative_intensity": 7, "raman_active": true, "kinetic_energy": "O 57%, Ti 33%"}, {"frequency_cm-1": 370, "symmetry": "A", "relative_intensity": 8, "raman_active": true, "kinetic_energy": "O 87%"}, {"frequency_cm-1": 384, "symmetry": "A", "relative_intensity": 100, "raman_active": true, "kinetic_energy": "O 73%, Ti 20%"}, {"frequency_cm-1": 394, "symmetry": "A", "relative_intensity": 9, "raman_active": true, "kinetic_energy": "O 84%"}, {"frequency_cm-1": 408, "symmetry": "A", "relative_intensity": 50, "raman_active": true, "kinetic_energy": "O 79%", "motion": "stretches Ti–O"}, {"frequency_cm-1": 415, "symmetry": "A", "relative_intensity": 77, "raman_active": true, "kinetic_energy": "O 80%"}, {"frequency_cm-1": 422, "symmetry": "A", "relative_intensity": 32, "raman_active": true, "kinetic_energy": "O 65%, Ti 27%", "motion": "stretches Ti–O"}, {"frequency_cm-1": 422, "symmetry": "A", "relative_intensity": 36, "raman_active": true, "kinetic_energy": "O 85%"}, {"frequency_cm-1": 436, "symmetry": "A", "relative_intensity": 7, "raman_active": true, "kinetic_energy": "O 70%, Ti 21%"}, {"frequency_cm-1": 446, "symmetry": "A", "relative_intensity": 2, "raman_active": true, "kinetic_energy": "O 92%"}, {"frequency_cm-1": 447, "symmetry": "A", "relative_intensity": 7, "raman_active": true, "kinetic_energy": "O 81%, Ti 17%"}, {"frequency_cm-1": 461, "symmetry": "A", "relative_intensity": 53, "raman_active": true, "kinetic_energy": "O 87%", "motion": "stretches Ti–O"}, {"frequency_cm-1": 462, "symmetry": "A", "relative_intensity": 54, "raman_active": true, "kinetic_energy": "O 70%, Ti 17%"}, {"frequency_cm-1": 485, "symmetry": "A", "relative_intensity": 9, "raman_active": true, "kinetic_energy": "O 84%"}, {"frequency_cm-1": 494, "symmetry": "A", "relative_intensity": 21, "raman_active": true, "kinetic_energy": "O 93%", "motion": "stretches Ti–O"}, {"frequency_cm-1": 501, "symmetry": "A", "relative_intensity": 8, "raman_active": true, "kinetic_energy": "O 97%"}, {"frequency_cm-1": 507, "symmetry": "A", "relative_intensity": 32, "raman_active": true, "kinetic_energy": "O 90%"}, {"frequency_cm-1": 520, "symmetry": "A", "relative_intensity": 26, "raman_active": true, "kinetic_energy": "O 79%, Ti 17%", "motion": "stretches Ti–O"}, {"frequency_cm-1": 529, "symmetry": "A", "relative_intensity": 24, "raman_active": true, "kinetic_energy": "O 89%", "motion": "stretches Ti–O"}, {"frequency_cm-1": 539, "symmetry": "A", "relative_intensity": 16, "raman_active": true, "kinetic_energy": "O 95%", "motion": "stretches Ti–O"}, {"frequency_cm-1": 560, "symmetry": "A", "relative_intensity": 2, "raman_active": true, "kinetic_energy": "O 95%"}, {"frequency_cm-1": 564, "symmetry": "A", "relative_intensity": 7, "raman_active": true, "kinetic_energy": "O 90%"}, {"frequency_cm-1": 573, "symmetry": "A", "relative_intensity": 7, "raman_active": true, "kinetic_energy": "O 86%"}, {"frequency_cm-1": 580, "symmetry": "A", "relative_intensity": 8, "raman_active": true, "kinetic_energy": "O 82%, Ti 17%", "motion": "stretches Ti–O"}, {"frequency_cm-1": 588, "symmetry": "A", "relative_intensity": 9, "raman_active": true, "kinetic_energy": "O 88%", "motion": "stretches Ti–O"}, {"frequency_cm-1": 622, "symmetry": "A", "relative_intensity": 0, "raman_active": true, "kinetic_energy": "O 96%", "motion": "stretches Ti–O"}, {"frequency_cm-1": 627, "symmetry": "A", "relative_intensity": 3, "raman_active": true, "kinetic_energy": "O 91%", "motion": "stretches Ti–O"}, {"frequency_cm-1": 640, "symmetry": "A", "relative_intensity": 0, "raman_active": true, "kinetic_energy": "O 96%"}, {"frequency_cm-1": 645, "symmetry": "A", "relative_intensity": 9, "raman_active": true, "kinetic_energy": "O 90%", "motion": "stretches Ti–O"}, {"frequency_cm-1": 708, "symmetry": "A", "relative_intensity": 0, "raman_active": true, "kinetic_energy": "O 99%"}, {"frequency_cm-1": 724, "symmetry": "A", "relative_intensity": 8, "raman_active": true, "kinetic_energy": "O 96%", "motion": "stretches Ti–O"}, {"frequency_cm-1": 738, "symmetry": "A", "relative_intensity": 0, "raman_active": true, "kinetic_energy": "O 83%", "motion": "stretches Ti–O"}, {"frequency_cm-1": 767, "symmetry": "A", "relative_intensity": 1, "raman_active": true, "kinetic_energy": "O 96%"}, {"frequency_cm-1": 788, "symmetry": "A", "relative_intensity": 1, "raman_active": true, "kinetic_energy": "O 95%", "motion": "stretches Ti–O"}, {"frequency_cm-1": 799, "symmetry": "A", "relative_intensity": 2, "raman_active": true, "kinetic_energy": "O 81%, Ti 15%", "motion": "stretches Ti–O"}]}, "structure": {"cell": {"a": 4.911, "b": 5.388, "c": 10.003, "alpha": 94.71, "beta": 92.35, "gamma": 91.24}, "sites": [["Zr", "1a", 0, 0, 0], ["Zr", "1a", 0.0195, 0.0175, 0.5007], ["Zr", "1a", 0.4355, 0.5023, 0.0041], ["Zr", "1a", 0.9476, 0.5771, 0.7197], ["Ti", "1a", 0.4733, 0.4774, 0.4781], ["Ti", "1a", 0.4937, 0.1166, 0.7422], ["Ti", "1a", 0.521, 0.0763, 0.2339], ["Ti", "1a", 0.9761, 0.5894, 0.2366], ["O", "1a", 0.1769, 0.6933, 0.8917], ["O", "1a", 0.177, 0.332, 0.1395], ["O", "1a", 0.2146, 0.665, 0.3951], ["O", "1a", 0.2295, 0.8802, 0.6532], ["O", "1a", 0.237, 0.3634, 0.6153], ["O", "1a", 0.2344, 0.1975, 0.8783], ["O", "1a", 0.2722, 0.8297, 0.145], ["O", "1a", 0.3112, 0.1639, 0.3842], ["O", "1a", 0.6568, 0.1758, 0.0735], ["O", "1a", 0.6657, 0.4201, 0.8334], ["O", "1a", 0.7102, 0.411, 0.3192], ["O", "1a", 0.7238, 0.2316, 0.594], ["O", "1a", 0.7392, 0.7099, 0.556], ["O", "1a", 0.7397, 0.9183, 0.8191], ["O", "1a", 0.7855, 0.6845, 0.081], ["O", "1a", 0.7993, 0.9164, 0.3145]], "relaxed_in": "r²SCAN", "starting_structure": "a calculated one from the Alexandria database"}, "ground_state": {"method": "r²SCAN", "program": "dft", "energy_above_hull_meV_per_atom": 21, "magnetic_order": "none"}, "notes_on_the_results": {"notes": ["The Born charges, as means over directions and each element's atoms, are 5.60 for Zr, 5.51 for Ti and −2.78 for O. A line's dipole needn't follow from the mean Born charges, since their principal values run from −5.16 to −1.08 for O.", "The remaining notes are on the crystal's structure and ground state.", "Another structure of this formula, one from Alexandria in space group P2/c, lies 17 meV per atom below the crystal."]}, "run_times": {"this_property": ["r²SCAN DFPT Γ-point phonons, permittivity and Born charges with their ground state (24 atoms, 40 k-points, further k-points of its own for the field's response): 90 s on 16 vCPUs (AMD EPYC)."]}}